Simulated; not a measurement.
{"formula": "Ba2CaF6", "space_group": "Immm", "property": "point defect", "of": {"defect": "interstitial Ba"}, "method": {"name": "HSE06 supercell at one k-point, with the atoms held where r²SCAN left them after a search in PBEsol, and corrected for its size", "program": "VASP 6.6.1, with our DFT code for the band gap and the permittivities, and pydefect 0.10.1 for the correction"}, "notes": ["Charges from +2 to −4 were calculated, in a supercell of 72 atoms whose images lie 10.3 Å apart. There, at one mean-value k-point, away from Γ, VASP relaxed 17 defect structures with PBEsol, and then, with r²SCAN, the best at each charge that the defect held. A relaxation stops, often at its first step in the second functional, once it is predicted to gain under 4 meV more in the first or 8 meV in the second, and that gain is counted. One that runs out of steps may have up to 50 meV left. The size correction (after Kumagai and Oba) uses a static permittivity of 7.6 to 11.1 by axis.", "Each charge's spin was chosen at a k-point that splits degenerate levels, and in PBEsol unless another came close there, so a higher one may be the true one. Only its likeliest places were calculated, so a lower one may have been missed. Only the nearest neighbours are listed, so longer bonds may be left out.", "The remaining notes are on the crystal's structure and ground state.", "The gap of a halide in r²SCAN is typically 25 to 35% too narrow, by our tests."], "caution": "Some of these results are doubtful; see the notes after them.", "structure": {"cell": {"a": 4.219, "b": 5.993, "c": 12.493}, "sites": [["Ba", "4i", 0, 0, 0.3368], ["Ca", "2a", 0, 0, 0], ["F", "4h", 0, 0.278, 0.5], ["F", "8l", 0, 0.2347, 0.1536]], "relaxed_in": "r²SCAN", "starting_structure": "a calculated one from the Alexandria database"}, "values": {"host_band_gap_eV": 8.66, "stable_charges": [2, 1, 0], "further_charges_may_be_stable": true, "transition_levels": [{"charges": "+2/+1", "above_valence_band_eV": 7.16, "below_conduction_band_eV": 1.49}, {"charges": "+1/0", "above_valence_band_eV": 7.92, "below_conduction_band_eV": 0.74}]}, "ground_state": {"method": "r²SCAN", "program": "our DFT code", "energy_above_hull_meV_per_atom": 43, "magnetic_order": "none"}, "notes_on_the_results": {"notes": ["VASP then ran HSE06 on seven of the defect's structures and on the perfect cell, with the atoms held. Those are the states that were stable in r²SCAN or might become so, and the hybrid hasn't tested any other charge. The valence-band top is the perfect cell's highest level, moved by r²SCAN's step from its k-point to the true top, and the gap of 8.7 eV is HSE06's by our DFT code.", "The study in r²SCAN has these doubts. A charge more negative than 0 would be unusual for this defect, and isn't counted. Whether a charge more negative than 0 is stable isn't known, since that turns on an energy that this method can't give. The hybrid ran only on its structures, so a level beside a charge of −3 isn't settled here either.", "As the Fermi level rises through the gap, the defect's charge seems to go from +2 to +1, then 0, then −3. (+2/+1) lies 7.16 eV above the valence-band top and 1.49 eV below the conduction-band bottom. (+1/0) lies 7.92 eV above the valence-band top and 0.74 eV below the conduction-band bottom. (0/−3) isn't settled, and came out 8.11 eV above the valence-band top and 0.54 eV below the conduction-band bottom. It takes more than one electron at once (negative U), and there the charge −1 lies 0.19 eV higher and −2 lies 0.76 eV higher.", "Counting from the valence-band top, the study from r²SCAN's energies, in the same gap, has (+2/+1) at 6.97 eV; (+1/0) at 7.75 eV; (0/−3) at 7.95 eV. Not all of that study's levels are settled.", "At a charge of +2, it has 8 F at 2.47 to 2.68 Å. At a charge of +1, with one unpaired electron and 68% of the atoms' spin on three Ba, it has 8 F at 2.50 to 2.70 Å. At a charge of 0, with two unpaired electrons and 64% of the atoms' spin on four Ba, it has 8 F at 2.54 to 2.69 Å. At a charge of −3, with one unpaired electron and 53% of the atoms' spin on three Ba, it has 6 F at 2.65 to 3.04 Å and 1 Ca at 3.20 Å, and 6 F atoms have moved 1.6 to 2.0 Å off their sites.", "At a charge of −3 the defect has more electrons than its kind usually holds. The extra electrons may be trapped on the host's atoms beside it, and no run shows whether they would be lower if trapped far away.", "HSE06 often makes so wide a gap too narrow, by a few tenths of an eV or, in the widest, by over 2 eV, so levels may lie further from one edge or both than is given, and one just inside the true gap may be missed."], "on_the_method": {"known_error": "This sort of defect wasn't checked systematically, but donors' levels deeper than 0.1 eV were 0.3 eV from measured ones on average, and anion vacancies' 0.5 eV."}}, "run_times": {"this_property": ["Our DFT code, r²SCAN single point (9 atoms, 64 k-points): 6 s on 4 vCPUs (Intel Xeon).", "Our DFT code, HSE06 single point with band energies (9 atoms, 48 k-points, bands at 5 k-points): 29 s on 16 vCPUs (AMD EPYC).", "Our DFT code, r²SCAN single point with band energies (9 atoms, 135 k-points, bands at 4 k-points): 9 s on 4 vCPUs (Intel Xeon).", "Our DFT code, r²SCAN DFPT Γ-point phonons, permittivity and Born charges with their ground state (9 atoms, 64 k-points, further k-points of its own for the field's response): 17 s on 16 vCPUs (AMD EPYC).", "pydefect, finite-size charge corrections, 28 runs: 2 to 3 s each on 4 vCPUs, summing to 58 s.", "Its runs, timed or not, include those on the perfect crystal, and the semilocal search for the defect's structures."]}}